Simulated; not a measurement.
{"formula": "ZrSe3", "space_group": "P2_1/m", "property": "point defect", "of": {"defect": "Br on Se's site", "site": ["Se", "2e", 0.737, 0.25, 0.4456]}, "method": {"name": "r²SCAN+rVV10 supercell at one k-point, searched from several starting structures in PBEsol, corrected for its size, and set against HSE06's band edges", "program": "VASP 6.6.1, with our DFT code for the band edges and the permittivity, and pydefect 0.10.1 for the correction", "known_error": "Twenty donors' levels were 0.15 eV from measured ones on average, but the seven deeper than 0.1 eV were 0.4 off and the worst 1.4; formation energies were 0.5 eV off for Schottky and Frenkel pairs, nearly all in halides, and a like calculation of neutral oxygen vacancies was 0.8 eV off."}, "notes": ["Br₂ is taken as no richer than at 1000 K and 1 bar, and all else is at 0 K.", "A DX centre isn't ruled out, since the search has missed that deep state of charge −1 in other such donors. Only the nearest neighbours are listed, so longer bonds may be left out."], "caution": "The crystal's structure or ground state is in some doubt; see the notes after the results.", "structure": {"cell": {"a": 5.438, "b": 3.762, "c": 9.494, "beta": 97.56}, "sites": [["Zr", "2e", 0.2144, 0.25, 0.3435], ["Se", "2e", 0.0446, 0.25, 0.8267], ["Se", "2e", 0.6141, 0.25, 0.8326], ["Se", "2e", 0.737, 0.25, 0.4456]], "relaxed_in": "r²SCAN+rVV10", "starting_structure": "a measured one from the Crystallography Open Database"}, "values": {"host_band_gap_eV": 1.04, "stable_charges": [1, 0], "further_charges_may_be_stable": true, "transition_levels": [{"charges": "+1/0", "above_valence_band_eV": 1.0, "below_conduction_band_eV": 0.04, "kind": "shallow donor"}], "formation_energy_with_fermi_level_at_valence_band_top_eV": {"+1": 0.09, "0": 1.09}, "formation_energy_with_fermi_level_in_mid_gap_eV": 0.61, "growth_for_these_energies": {"favours_the_defect": "most", "chemical_potentials_from_elements_at_0_K_eV": {"Br": -1.08, "Se": -0.26}, "in_equilibrium_with": ["Br₂ gas at 1000 K and 1 bar", "solid ZrSe₂ from the Materials Project"]}}, "ground_state": {"method": "r²SCAN+rVV10", "program": "our DFT code", "energy_above_hull_meV_per_atom": 0, "magnetic_order": "none"}, "notes_on_the_results": {"notes": ["Charges from +1 to −1 were calculated, in a supercell of 48 atoms whose images lie 10.3 Å apart. There, at one mean-value k-point, away from Γ, VASP relaxed ten defect structures with PBEsol, and then, with r²SCAN+rVV10, the best at each charge that the defect held. A relaxation stops, often at its first step in the second functional, once it is predicted to gain under 4 meV more in the first or 8 meV in the second, and that gain is counted. One that runs out of steps may have up to 50 meV left. The size correction (after Kumagai and Oba) uses a static permittivity of 6.9 to 17.4 by axis. Of three sites it is on the one that is lowest at a charge of +1, by 0.78 and 0.79 eV in PBEsol. Its other charges were started only there, and on another site its levels may differ.", "Aligned by the mean electrostatic potential, HSE06's valence-band top lies 0.21 eV below r²SCAN+rVV10's, and its conduction-band bottom 0.22 eV above r²SCAN+rVV10's, whose gap is 0.61 eV with the supercell's settings. Unless it is said below, a deep level stays put while those edges move, so its depth changes by that edge's shift.", "The level (+1/0) is shallow: no deeper state of its electron was found by a search that began in PBEsol, and a hydrogen-like model with a calculated band mass of 0.42 free-electron masses binds it by roughly 0.042 eV.", "At a charge of +1, it has 4 Zr at 2.81 to 2.97 Å, where Se had 4 Zr at 2.73 to 2.89 Å.", "The remaining notes are on the crystal's structure and ground state.", "At its size, the gap in r²SCAN+rVV10 is typically 20 to 40% too narrow, by our tests, and can be under half the real one."]}, "run_times": {"this_property": ["Our DFT code, r²SCAN single point, 2 runs (8 atoms): 15 s (48 k-points) and 20 s (210 k-points) on 4 vCPUs (Intel Xeon).", "Our DFT code, r²SCAN single point with band energies (8 atoms, 120 k-points, bands at 191 k-points): 21 s on 16 vCPUs (Intel Xeon).", "Our DFT code, r²SCAN single point with band energies, 4 runs (8 atoms, 120 k-points): from 7 s (bands at 4 k-points) to 17 s (bands at 29 k-points) on 4 vCPUs, summing to 49 s.", "Our DFT code, HSE06 single point with band energies (8 atoms, 80 k-points, bands at 4 k-points): 56 s on 16 vCPUs (AMD EPYC).", "Our DFT code, r²SCAN DFPT Γ-point phonons, permittivity and Born charges with their ground state (8 atoms, 120 k-points, 480-point k-mesh for the density and further k-points of its own for the field's response): 7.6 min on 16 vCPUs (Intel Xeon).", "pydefect, finite-size charge corrections, 9 runs: 2 to 3 s each on 4 vCPUs (AMD EPYC), summing to 24 s.", "Its runs, timed or not, include those on the perfect crystal, and any on an element, but not those behind its hull of competing phases."]}}